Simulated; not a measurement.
{"formula": "La5Y2In", "space_group": "Fmm2", "property": "plasma frequency and Fermi velocity", "method": {"name": "r²SCAN", "program": "The DFT code and BoltzTraP2 26.3.1", "known_error": "In our tests on 28 metals, its plasma frequencies missed the measured ones by 13% in the median and were mostly too high, most of all in the magnets Fe and FeSn, at 1.7 and 2.6 times the measured."}, "notes": ["BoltzTraP2 interpolated the bands from 1000 irreducible k-points. The sums over the Fermi surface are at 300 K, without spin–orbit coupling. The plasma frequency is Drude's, unscreened. All electrons are taken to have one mean free path λ, which isn't calculated. Correlations that make electrons heavier are left out."], "structure": {"cell": {"a": 7.443, "b": 11.412, "c": 12.704}, "sites": [["La", "4a", 0, 0, 0], ["La", "8b", 0.25, 0.25, 0.0886], ["La", "8d", 0.2165, 0, 0.7563], ["Y", "8c", 0, 0.2255, 0.3464], ["In", "4a", 0, 0, 0.5048]], "relaxed_in": "r²SCAN", "starting_structure": "a calculated one from the Alexandria database"}, "values": {"plasma_frequency_eV": 1.94, "rms_fermi_velocity_1e5_m_per_s": 1.78, "resistivity_times_mean_free_path_1e-16_ohm_m2": 25.0, "lowest_plasma_frequency_eV": 1.59, "highest_plasma_frequency_eV": 2.1, "resistivity_times_mean_free_path_along_best_axis_1e-16_ohm_m2": 21.4, "resistivity_times_mean_free_path_along_worst_axis_1e-16_ohm_m2": 35.3}, "ground_state": {"method": "r²SCAN", "program": "dft", "energy_above_hull_meV_per_atom": 26, "magnetic_order": "none"}, "notes_on_the_results": {"notes": ["The plasma frequency is 2.10 eV along a, 2.09 along b and 1.59 along c, with a root mean square of 1.94. On their own k-mesh, these sums have 1.54 states per eV and atom at the Fermi level.", "The resistivity times λ is 21.4 × 10⁻¹⁶ Ω m² along a, 22.2 along b and 35.3 along c, with a harmonic mean of 25.0."]}, "run_times": {"this_property": ["r²SCAN single point with band energies (8 atoms, 189 k-points, bands at 57 k-points): 42 s on 4 vCPUs (AMD EPYC).", "r²SCAN single point with band energies, 6 runs (8 atoms, 189 k-points): from 29 s (bands at 345 k-points) to 71 s (bands at 1,000 k-points) on 16 vCPUs (AMD EPYC), summing to 4.4 min.", "BoltzTraP2, band interpolation and Boltzmann transport, 4 runs (8 atoms, 8 bands): from 4 s (57 irreducible k-points) to 7 s (1,000 irreducible k-points) on 4 vCPUs (AMD EPYC), summing to 21 s.", "Together these used 75 vCPU-minutes."]}}